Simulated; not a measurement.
{"formula": "K2MoO2S2", "space_group": "C2/c", "property": "Seebeck coefficient against doping and temperature", "of": {"carriers": "holes"}, "method": {"name": "Boltzmann equation at a constant relaxation time, on HSE06's bands with spin–orbit coupling, as our own script fitted them to its levels and r²SCAN's", "program": "The DFT code and BoltzTraP2 26.3.1", "known_error": "In our only tests with gaps over 1 eV in r²SCAN, on three oxides and TiCoSb, whose gaps reach 2.2 eV, it fell short of all 14 measured coefficients, typically by a third. Our checks add no k-points between the lines that a note describes, so a value can occasionally be off by several times what they show, above all where many bands cross near an edge, as in a supercell."}, "notes": ["Each mass is that of one parabolic band with as many holes and the same conductivity or Seebeck coefficient.", "While one sign of carrier conducts, the coefficient depends on how the relaxation time changes with energy, and not on its length. The second set of values has scattering in proportion to the density of states, which in doped crystals missed measurements by more, nearly always falling short, and sometimes had the wrong sign.", "The highest power factor is sought among the dopings of 10¹⁷ to 10²¹ per cm³ that give the coefficient the carriers' own sign, and leave the Fermi level within 0.5 eV of the gap.", "Doping only moves the Fermi level in the static crystal's bands, which is crude at 10²¹ per cm³. Phonon drag and polarons are left out, and whether the crystal can be so doped or so heated isn't calculated.", "The remaining notes are on the crystal's structure and ground state.", "The gap in r²SCAN+rVV10 is typically 20 to 30% too narrow, by our tests."], "caution": "Some of these results are doubtful; see the notes after them.", "values": {"net_doping_per_cm3": [1e+18, 1e+19, 1e+20, 1e+21], "seebeck_coefficient_microvolt_per_K": {"300 K": [648, 450, 252, 68], "600 K": [705, 507, 308, 113], "900 K": [735, 536, 338, 138]}, "seebeck_coefficient_with_scattering_by_density_of_states_microvolt_per_K": {"300 K": [644, 445, 247, 61], "600 K": [696, 498, 299, 100], "900 K": [722, 524, 325, 122]}, "seebeck_coefficient_by_axis_microvolt_per_K": {"best conducting": {"300 K": [649, 450, 252, 69], "600 K": [708, 509, 311, 117], "900 K": [740, 542, 344, 146]}, "second": {"300 K": [648, 449, 251, 66], "600 K": [702, 504, 306, 107], "900 K": [727, 529, 330, 126]}, "third": {"300 K": [null, null, null, null], "600 K": [null, null, null, null], "900 K": [null, null, null, null]}}, "conductivity_over_relaxation_time_1e18_per_ohm_m_s": {"300 K": [0.017, 0.17, 1.6, 16], "600 K": [0.016, 0.16, 1.6, 15], "900 K": [0.014, 0.14, 1.4, 13]}, "conductivity_over_relaxation_time_by_axis_1e18_per_ohm_m_s": {"best conducting": {"300 K": [0.027, 0.27, 2.7, 26], "600 K": [0.026, 0.26, 2.6, 25], "900 K": [0.024, 0.24, 2.4, 23]}, "second": {"300 K": [0.022, 0.22, 2.2, 21], "600 K": [0.021, 0.21, 2.1, 19], "900 K": [0.019, 0.19, 1.9, 17]}, "third": {"300 K": [null, null, null, null], "600 K": [null, null, null, null], "900 K": [null, null, null, null]}}, "fermi_level_below_the_valence_band_top_eV": {"300 K": [-0.14, -0.08, -0.02, 0.1], "600 K": [-0.32, -0.2, -0.08, 0.09], "900 K": [-0.52, -0.34, -0.16, 0.07]}, "conductivity_mass_in_electron_masses": {"300 K": [1.7, 1.7, 1.7, 1.8], "600 K": [1.8, 1.8, 1.8, 1.9], "900 K": [2.0, 2.0, 2.0, 2.1]}, "seebeck_mass_in_electron_masses": {"300 K": [3.3, 3.3, 3.2, 2.3], "600 K": [2.6, 2.6, 2.5, 2.1], "900 K": [2.2, 2.2, 2.1, 1.8]}, "highest_power_factor_over_relaxation_time_1e10_W_per_m_K2_s": {"300 K": 12, "600 K": 22, "900 K": 27}, "doping_at_that_power_factor_per_cm3": {"300 K": 3e+20, "600 K": 5e+20, "900 K": 6e+20}, "seebeck_coefficient_at_that_power_factor_microvolt_per_K": {"300 K": 170, "600 K": 177, "900 K": 185}, "gap_of_these_bands_eV": 2.79}, "structure": {"cell": {"a": 10.937, "b": 7.058, "c": 9.467, "beta": 120.68}, "sites": [["K", "8f", 0.2066, 0.0541, 0.3345], ["Mo", "4e", 0, 0.5731, 0.25], ["O", "8f", 0.1537, 0.4344, 0.3295], ["S", "8f", 0.0168, 0.24, 0.9475]], "relaxed_in": "r²SCAN+rVV10", "starting_structure": "a calculated one from the Materials Project"}, "ground_state": {"method": "r²SCAN+rVV10", "program": "dft", "energy_above_hull_meV_per_atom": 0, "magnetic_order": "none"}, "notes_on_the_results": {"notes": ["The bands are r²SCAN's, corrected by a fit to HSE06's own levels at 36 k-points. Near the edges the fit misses a point that is left out of it by about 1 meV, on average.", "The bands have a gap of 2.79 eV, against a gap of 2.20 eV in r²SCAN with spin–orbit coupling.", "Within 0.3 eV of their top, the valence bands have maxima at the zone-boundary point k = (1, 0, 0) (one valley). Here k is in the reciprocal axes of the conventional cell. Valleys with a barrier of under 15 meV between them count as one. Where two bands cross, the interpolation can make the crossing look like a valley.", "The sums count the calculated bands' states within 1.2 eV of the band edges, with BoltzTraP2's limit on the Fermi function's argument (fd._FD_XMAX) set to 60. For the second set, our script finds the mean squared velocity at each energy in bins of 0.005 meV, on up to eight randomly shifted k-meshes.", "BoltzTraP2 interpolated the bands from 2,504 k-points that symmetry leaves distinct, and misses further points near the edges by about 1 meV. The crystal's lattice planes lie up to 8.1 Å apart, so each k-point near a band edge was put on a line of 16 across the zone, at right angles to those planes. As a check, the sums were repeated with lines of half as many, and with a Fourier series that is smoother from one line to the next, each time with other random shifts. That changes the given tables of Seebeck coefficients and conductivities by 3% or less, with a coefficient's size taken as at least 86 μV/K and at most 500. The values along an axis are null wherever it conducts under 2% as well as the best, since the fit's errors of a few meV can exceed the bands' own dispersion along it.", "The values without an axis are for grains of all orientations side by side. In so low a symmetry the axes are the conductivity's principal ones, which are found anew at each doping and temperature. It can conduct under 5% as well along the third as it does at best, so the coefficient there is of little use."]}, "run_times": {"this_property": ["r²SCAN single point (14 atoms, 45 k-points): 10 s on 4 vCPUs (AMD EPYC).", "r²SCAN single point (14 atoms, 144 k-points): 8 s on 16 vCPUs (AMD EPYC).", "r²SCAN single point with band energies, 2 runs (14 atoms, 45 k-points): 8 s (bands at 97 k-points) and 10 s (bands at 85 k-points) on 16 vCPUs (AMD EPYC).", "r²SCAN single point with band energies (14 atoms, 45 k-points, bands at 19 k-points): 15 s on 4 vCPUs (AMD EPYC).", "r²SCAN+SOC single point with band energies, 6 runs (14 atoms, 45 k-points): from 7 s (bands at 6 k-points) to 33 s (bands at 90 k-points) on 16 vCPUs, summing to 2.2 min.", "Gaussian-process model of a hybrid's correction to the bands, 3 runs: 2 s each on 4 vCPUs (AMD EPYC), summing to 6 s.", "HSE06+SOC single point with band energies, 2 runs (14 atoms, 15 k-points, light settings): 69 s (bands at 18 k-points) and 2.3 min (bands at 12 k-points) on 16 vCPUs.", "r²SCAN+SOC single point with band energies, 18 runs (14 atoms, 45 k-points): from 33 s (bands at 124 k-points) to 3.2 min (bands at 123 k-points) on 16 vCPUs (Intel Xeon), summing to 31 min.", "BoltzTraP2, band interpolation and Boltzmann transport, 3 runs (14 atoms, 10 bands): from 21 s (1,256 irreducible k-points) to 53 s (2,504 irreducible k-points) on 4 vCPUs (AMD EPYC), summing to 2.0 min.", "BoltzTraP2, band interpolation and search for valleys (14 atoms, 10 bands, 286 irreducible k-points): 3 s on 4 vCPUs (AMD EPYC).", "Together these used 10 vCPU-hours."]}}